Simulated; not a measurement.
{"formula": "InVF4", "space_group": "C2/c", "property": "magnetic ground state among collinear orders", "method": {"name": "r²SCAN+U (U = 1 eV on V)", "program": "dft", "known_error": "On oxides and halides with a U in our tests, it told rightly whether a magnet has a net moment or is an antiferromagnet in 158 of 184, missed measured ordered moments by 0.3 μB on average, and gave an order to 10 of 11 that really have none. Its competing phases and elements may have used one too. Put on one zero, their energies agreed within 0.13 meV per atom in nine of ten, but about one magnetic run in fifty ended in another state."}, "notes": ["The moments are spins alone, and a site's is that within a sphere whose radius is about 0.4 of its atom's shortest bond.", "In our tests on five chlorides and bromides, the gap in r²SCAN with a U was up to 1.5 eV too narrow. We have tested no fluoride, whose gap may be several eV too narrow."], "caution": "Some of these results are doubtful; see the notes after them.", "values": {"magnetic_order": "antiferromagnetic", "kind_of_order_is_decided_in_this_method": true, "net_moment_μB_per_formula_unit": 0.0, "site_moments_μB": {"V": [1.52, -1.52]}, "list_of_orders": [{"order": "the ground state's order (spins opposed in all of the V–V pairs at 3.74 Å, none at 5.12 Å and all at 6.38 Å)", "energy_meV_per_magnetic_atom": -4.4}, {"order": "spins opposed in all of the V–V pairs at 3.74 Å, none at 5.12 Å and none at 6.38 Å", "energy_meV_per_magnetic_atom": -4.4}, {"order": "spins opposed in half of the V–V pairs at 3.74 Å, all at 5.12 Å and none at 6.38 Å", "energy_meV_per_magnetic_atom": -2.2}, {"order": "spins opposed in half of the V–V pairs at 3.74 Å, all at 5.12 Å and all at 6.38 Å", "energy_meV_per_magnetic_atom": -2.2}, {"order": "parallel spins", "energy_meV_per_magnetic_atom": 0}]}, "structure": {"cell": {"a": 13.287, "b": 5.118, "c": 5.466, "beta": 107.52}, "sites": [["In", "4e", 0, 0.2329, 0.25], ["V", "4c", 0.25, 0.25, 0], ["F", "8f", 0.1106, 0.3847, 0.9284], ["F", "8f", 0.2089, 0.0555, 0.6817]], "relaxed_in": "r²SCAN+U (U = 1 eV on V)", "starting_structure": "a calculated one from the Alexandria database"}, "ground_state": {"method": "r²SCAN+U", "program": "dft", "energy_above_hull_meV_per_atom": 0}, "notes_on_the_results": {"notes": ["By their coarse meshes of k-points, the list's energies can be several meV off.", "Spins are opposed in all of the V–V pairs at 3.74 Å and in none at 5.12 Å. The spins form alternating (001) layers, 2.6 Å apart. The pairs that F bridges at over 140° are V–F–V at 3.74 Å (143°), all opposed.", "This is the lowest state found from ten collinear starts. The list's distances and energies, per V, are from rougher runs with fewer k-points, on the structure relaxed from parallel spins. With the two compared states relaxed and with the full k-points, this state lies 5.1 meV per V below parallel spins. The list leaves out further states, from −2.0 up.", "The electrons with a U may settle in several states, and this is the lowest that a search found in this cell."]}}